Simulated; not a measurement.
{"formula": "PdTe2", "space_group": "P-3m1", "property": "dilute substitutional solute", "of": {"solute": "Si"}, "method": {"name": "r²SCAN+rVV10 supercell, relaxed in a fixed cell and corrected for its strain", "program": "dft", "known_error": "In pure non-magnetic metals, plain r²SCAN missed 22 measured heats of solution by 0.13 eV on average and up to 0.5, 32 changes of volume by 0.6 Å³ and up to 3.8, with transition metals' the worst, and 18 bindings with a vacancy by 0.07 eV and up to 0.2, and all three heats at saturation were 0.3 to 0.7 eV too high; no compound was checked."}, "notes": ["One atom of Si took the place of one of Pd or Te in a supercell of 54 atoms that repeats every 12.2 Å, and the atoms were relaxed in the fixed cell. Each of two unlike sites was calculated.", "The values leave out spin–orbit coupling."], "structure": {"cell": {"a": 4.052, "c": 5.161}, "sites": [["Pd", "1a", 0, 0, 0], ["Te", "2d", "1/3", "2/3", 0.2658]], "relaxed_in": "r²SCAN+rVV10", "starting_structure": "a measured one from the Crystallography Open Database"}, "values": {"replaces": "Pd", "heat_of_solution_from_its_element_eV": 0.01, "chemical_potential_of_the_replaced_atom_for_that_heat_from_its_element_eV": -1.05, "heat_of_solution_at_saturation_eV": 0.26, "change_of_volume_Å3_per_solute_atom": 0.4}, "ground_state": {"method": "r²SCAN+rVV10", "program": "dft", "energy_above_hull_meV_per_atom": 0, "magnetic_order": "none"}, "notes_on_the_results": {"notes": ["Its heat of solution on Pd is 0.01 eV, counted from Si (space group Fd-3m). That is for the growth of the host that favours the solute most, with a chemical potential, counted from the element at 0 K, of −1.05 eV for Pd, in equilibrium with elemental Te. The heat would be 0.63 eV on Te, in the growth that favours each. So those differences needn't be site preferences. The Si prefers the site of Pd to that of Te by 0.92 eV where the host is grown poorest in Pd, and the site of Pd to that of Te by 0.02 eV where it is poorest in Te. At saturation the heat on Pd is 0.26 eV, with chemical potentials, counted from the elements at 0 K, of −0.25 eV for Si and −1.05 eV for Pd, in equilibrium with solid SiTe₂ (structure by analogy). That heat depends on how stable solid SiTe₂ really is, for which only a predicted structure was used. The higher the heat at saturation, the less dissolves.", "With the Si on Pd, relaxing moves the nearest atoms: 6 Te by 0.02 Å outwards. The Si stays on the site, and as nearest neighbours has 6 Te at 2.73 Å. By the cell's stress and the host's bulk modulus, each atom of Si would swell the crystal by 0.4 Å³, or 2% of a mean atom's volume. This state has no moments, and no run started with one on the solute.", "On Te the Si would change the volume by −7.4 Å³, and has 3 Pd at 2.47 Å.", "No site between the atoms was calculated. Each cell was relaxed again after the Si had been pushed 0.3 Å off its place, so that no symmetry could hold it. That gained no more than 0.02 eV. A lower form may still have been missed. Zero-point motion and the entropy of vibrations are left out."]}, "run_times": {"this_property": ["Choice of a supercell: 3 s on 16 vCPUs (AMD EPYC).", "r²SCAN+rVV10 single point (3 atoms, 2,250 k-points): 11 s on 4 vCPUs (AMD EPYC).", "r²SCAN+rVV10 single point, 2 runs (3 atoms, 2,250 k-points): 13 to 15 s each on 4 vCPUs (AMD EPYC).", "r²SCAN+rVV10 single point, 4 runs (54 atoms): from 30 s (16 k-points, spin-polarised) to 74 s (5×5×5 k-mesh) on 16 vCPUs (AMD EPYC), summing to 3.4 min.", "r²SCAN+rVV10 relaxation in a fixed cell, 6 runs (54 atoms, 16 k-points): from 23 s (4 steps) to 98 s (6 steps) on 16 vCPUs (AMD EPYC), summing to 5.8 min.", "Together these used 2.5 vCPU-hours.", "Its runs, timed or not, include those on the perfect crystal, but not any shared ones behind its elements' energies and its competing phases."]}}